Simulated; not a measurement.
{"formula": "Ba3FeO4", "space_group": "R-3c", "property": "orbital make-up of the electronic states", "method": {"name": "r²SCAN+U (U = 2.5 eV on Fe), with Löwdin's projections of the states", "program": "our DFT code", "known_error": "In our tests on eleven compounds of Cr to Ni, VASP's U, which acts on other orbitals than our DFT code's, gave the d states 1 to 9 points more of the valence edge, in one made the lowest empty state another band's, and moved the d states' centre up by up to 0.4 eV and the anion's p down by up to 0.6 in the five where those were compared, while another choice of orbitals often changes a share by 10 to 60% of itself."}, "notes": ["Our DFT code projects the states on free atoms' orbitals, made orthogonal by Löwdin's method, and our own script averages over energy, so counts and shares are approximate.", "A shell's centre is the mean energy of the middle 80% of its filled states, over all its element's atoms, and its marks are the means around their 10% and 90% points. Its count includes its share of the bonds, so a formally empty shell has one too.", "What a shell has below the lowest energy that is counted, as in the 2s bands of N, O and F, is left out, so its count can be short.", "Energies are from the valence-band top, and states are counted down to −12 eV, or −17 for Ba 5p. A shell may have gaps between its marks, so its centre is a mean and needn't be a level. Weight in a distant band can pull a mark far out, and the centre too.", "The U lowers the filled states of the shell that it acts on and raises the empty ones, so these figures depend on its size.", "The shares of the highest filled and the lowest empty state are means over any states that are degenerate with them. Those within 0.3 eV can differ, since a flatter band nearby can outweigh that state.", "The rest of the states lies in shells that aren't named, such as most elements' outer s, or in no orbital, as between the atoms. Most metals' empty p shells aren't projected on, so their neighbours' counts and shares take in part of that weight.", "The empty d shell of Ba is projected on for the shares, and not for the counts.", "The d shell of Ba is wide enough to take in part of the neighbours' states, so its weight in the filled states can be too high.", "These states are calculated without spin–orbit coupling, which would split Ba 5p.", "The remaining notes are on the crystal's structure and ground state.", "In our tests on oxides, the gap in r²SCAN with a U missed measured ones by 0.5 eV on average, and was about as often too wide as too narrow.", "r²SCAN+U can choose the wrong magnetic order, or give one to a crystal that really has none."], "caution": "The crystal's structure or ground state is in some doubt; see the notes after the results.", "structure": {"cell": {"a": 7.905, "c": 16.714}, "sites": [["Ba", "18e", 0.418, 0, 0.25], ["Fe", "6a", 0, 0, 0.25], ["O", "6b", 0, 0, 0], ["O", "18e", 0.7637, 0, 0.25]], "relaxed_in": "r²SCAN+U (U = 2.5 eV on Fe)", "starting_structure": "a guess, made by putting other elements into another crystal's structure, and relaxing or resizing it with learned potentials"}, "values": {"filled_shells": {"Ba 5p": {"electrons_per_atom": 5.9, "centre_eV": -11.45, "lower_mark_eV": -12.0, "upper_mark_eV": -10.8}, "Fe 3d": {"electrons_per_atom": 6.2, "centre_eV": -3.33, "lower_mark_eV": -5.1, "upper_mark_eV": -0.3}, "O 2p": {"electrons_per_atom": 5.3, "centre_eV": -1.83, "lower_mark_eV": -3.7, "upper_mark_eV": -0.4}}, "shares_within_0.3_eV_of_the_valence_band_top_percent": {"O 2p": 61, "Fe 3d": 29, "Ba 5d": 4, "the rest": 6}, "shares_within_0.3_eV_of_the_conduction_band_bottom_percent": {"Ba 5d": 75, "O 2p": 7, "Fe 3d": 3, "the rest": 15}, "shares_of_the_highest_filled_state_percent": {"O 2p": 79, "Fe 3d": 14, "Ba 5d": 3, "the rest": 4}, "shares_of_the_lowest_empty_state_percent": {"Ba 5d": 74, "O 2p": 8, "Fe 3d": 1, "the rest": 17}}, "ground_state": {"method": "r²SCAN+U", "program": "our DFT code", "energy_above_hull_meV_per_atom": 0, "magnetic_order": "antiferromagnetic"}, "notes_on_the_results": {"notes": ["The highest energy at which Ba 5p holds most of the states is −10.79 eV, and the next band begins 5.55 eV above that.", "The remaining notes are on the crystal's structure and ground state.", "The electrons with a U may settle in several states, and this is the lowest that a search found in this cell."]}, "run_times": {"this_property": ["Our DFT code, r²SCAN+U single point with density of states, 2 runs (32 atoms, 4×4×4 k-mesh, 9×9×9 k-mesh for the density of states, spin-polarised): 2.0 to 2.7 min each on 16 vCPUs (AMD EPYC).", "Of these, the runs added for the analysis of the shells (methods run: r²SCAN+U) used 33 vCPU-minutes.", "Of these, the runs added for the analysis of the band edges (methods run: r²SCAN+U) used 43 vCPU-minutes.", "A calculation may also rest on runs that weren't added for it."]}}